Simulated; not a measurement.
{"material": "amorphous Si₂₈Ge₁₉Se₄₀S₁₃", "family": "infrared chalcogenide glasses", "design": {"base": "Se", "second": "Ge", "second_percent": 19, "third": "Si", "third_percent": 28, "fourth": "S", "fourth_percent": 13}, "nominal_atomic_percent": {"Ge": 19.0, "S": 13.0, "Se": 40.0, "Si": 28.0}, "method": "One cell of this glass, which learned potentials quenched from the melt and DFT then relaxed. One cell's values scatter about the glass's. The melts were cooled under a load, which was chosen to bring six trial glasses near their measured densities. So fast a quench leaves more disorder than a real glass has, and the composition may really crystallise or unmix. VASP then calculated the cells in r²SCAN+rVV10 at one k-point, without spin. A learned potential proposes how the ions follow a strain or a field, and directions in which it slides are pinned. That can leave one cell's modulus a fifth too high. The moduli are Voigt's averages, an upper bound. Neighbours are counted within 0.4 Å of the sum of their covalent radii but not across four-membered rings, and their means are over the atoms. The mean bond length averages each kind of bond's median. The formation energy is from the elements' crystals and molecules, with no correction. The electrons' responses are plain r²SCAN's. The spectrum is of independent electrons on a finer mesh, with the empty bands raised by HSE06's shift. Tauc's line is fitted where α is 100,000 to 400,000 per cm. The index is at 1550 nm, from that spectrum alone. The index leaves out the defects' absorption, below the Tauc gap or under 0.25 eV in r²SCAN. A nearly gapless cell's index can be a fifth from the others'.", "check_against_measurements": {"summary": "Against measurements on chalcogenide films and glasses, this method's mean error, and its root-mean-square error in a change, were: density 3% low and 4% (32 cases, and 1 with no value); Young's modulus 14% low and 20% (32 cases); index 7% high and 11% (18 cases); dielectric constant κ 4% high and 24% (8 cases, and 2 with no value); Tauc gap 22% low and 29% (27 cases). Over amorphous materials of all sorts, they were 1% high and 2% for 50 bond lengths, and 1% high and 13% for 53 coordination numbers. Between like materials the Tauc gap did no better than predicting no change. There were too few cases to judge dielectric constant κ. No formation energy or thermal conductivity was compared.", "properties": {"density": {"bar": "met", "least_change_taken_as_resolved": "10%"}, "Young's modulus": {"bar": "missed, with an error in a change of 20%, against a bar of 13% and 44% for predicting no change", "least_change_taken_as_resolved": "22%"}, "refractive index": {"bar": "missed, with an error in a change of 11%, against a bar of 3.5% and 22% for predicting no change", "least_change_taken_as_resolved": "13%"}, "mean bond length": {"bar": "missed, with an error in a change of 2.7% among films, against a bar of 2% and 22% for predicting no change", "least_change_taken_as_resolved": "4%"}, "mean coordination number": {"bar": "missed, with an error in a change of 13% (15% among films), against a bar of 10% and 69% for predicting no change", "least_change_taken_as_resolved": "17%"}}, "failed": {"Tauc gap, between like materials": "an error in a change of 29%, against a bar of 9% and 24% for predicting no change"}}, "atoms_in_the_cell": {"Ge": 19, "S": 13, "Se": 40, "Si": 28}, "density_g_per_cm3": 3.402, "youngs_modulus_gpa": 25.443, "mean_coordination": 2.94, "mean_bond_length_angstrom": 2.331, "formation_energy_ev_per_atom": -0.287, "bulk_modulus_gpa": 18.006, "shear_modulus_gpa": 10.06, "failures": [], "structure_from_the_learned_potential": {"cubic_cell_side_angstrom": 14.086, "positions_angstrom": {"Ge": [[0.103, 10.611, 4.374], [3.784, 5.895, 8.752], [2.237, 11.559, 11.343], [3.725, 10.479, 3.218], [13.291, 9.443, 13.105], [3.199, 1.621, 10.148], [13.259, 8.702, 3.166], [5.005, 7.571, 0.459], [4.089, 3.522, 7.807], [1.601, 5.292, 9.875], [0.624, 13.277, 0.157], [2.526, 2.266, 0.784], [14.081, 12.064, 2.271], [10.468, 11.592, 5.762], [12.832, 11.396, 6.246], [0.075, 6.264, 11.556], [10.82, 9.911, 13.379], [0.106, 11.644, 12.469], [3.23, 13.758, 11.646]], "S": [[7.001, 10.63, 13.291], [6.831, 6.471, 4.866], [9.773, 1.585, 5.659], [10.522, 14.025, 8.636], [8.379, 2.837, 8.467], [6.102, 9.975, 9.657], [13.118, 2.604, 9.787], [12.004, 5.218, 3.812], [9.547, 10.726, 7.652], [7.241, 1.101, 3.145], [7.465, 7.079, 7.967], [9.245, 13.783, 1.0], [7.127, 7.006, 1.41]], "Se": [[10.593, 7.891, 5.721], [3.772, 10.112, 12.388], [1.876, 7.112, 0.822], [4.203, 7.944, 3.005], [4.682, 3.037, 5.578], [4.64, 12.957, 0.79], [1.859, 10.548, 1.357], [3.825, 7.447, 6.95], [1.55, 4.643, 3.854], [8.287, 4.592, 11.524], [5.121, 6.466, 10.629], [6.67, 1.8, 13.604], [7.35, 13.561, 7.531], [13.258, 1.003, 13.839], [4.193, 2.509, 2.439], [2.191, 3.439, 11.406], [2.28, 11.331, 9.006], [8.865, 12.075, 10.905], [6.169, 9.93, 5.976], [9.909, 1.483, 11.749], [13.156, 12.85, 10.682], [1.998, 2.061, 7.972], [11.851, 5.862, 11.083], [13.112, 9.955, 8.108], [11.718, 11.419, 1.315], [7.236, 11.558, 2.751], [9.442, 3.332, 0.978], [13.264, 4.365, 0.61], [1.469, 0.96, 4.562], [13.826, 13.342, 7.174], [2.265, 10.439, 5.212], [10.353, 8.076, 0.881], [14.07, 6.794, 6.462], [5.331, 2.17, 9.34], [4.899, 5.074, 14.014], [5.522, 13.269, 11.269], [11.188, 4.613, 7.433], [8.428, 8.142, 11.25], [0.435, 8.543, 11.25], [12.109, 0.088, 3.409]], "Si": [[7.544, 9.745, 4.116], [2.904, 4.217, 13.551], [11.158, 9.476, 2.444], [10.165, 13.781, 4.713], [0.059, 11.841, 8.865], [2.822, 2.781, 4.198], [7.544, 10.248, 11.225], [8.538, 13.461, 2.996], [0.376, 8.782, 1.073], [0.421, 3.673, 8.578], [8.582, 2.891, 12.992], [6.495, 7.83, 3.211], [9.027, 12.474, 8.672], [13.365, 4.635, 6.79], [9.028, 1.011, 7.577], [0.907, 5.464, 13.705], [9.547, 3.157, 10.264], [13.651, 1.842, 3.544], [13.539, 3.936, 4.584], [6.692, 7.911, 9.768], [9.888, 9.674, 4.407], [5.227, 11.762, 12.954], [0.149, 2.381, 1.286], [11.586, 4.113, 9.633], [12.537, 7.087, 4.761], [6.083, 7.684, 6.448], [8.101, 1.489, 1.248], [2.876, 0.074, 13.982]]}}, "structure_relaxed_by_dft": {"cubic_cell_side_angstrom": 14.099, "positions_angstrom": {"Ge": [[0.113, 10.652, 4.338], [4.358, 5.843, 8.9], [2.298, 11.602, 11.312], [3.787, 10.516, 3.206], [13.38, 9.358, 13.105], [3.149, 1.652, 10.085], [13.328, 8.682, 3.182], [5.037, 7.548, 0.5], [3.674, 3.421, 7.401], [1.867, 5.238, 9.791], [0.618, 13.249, 0.112], [2.444, 2.257, 0.733], [0.005, 11.967, 2.162], [10.448, 11.615, 5.734], [12.811, 11.354, 6.2], [0.194, 6.216, 11.398], [10.89, 9.821, 13.36], [0.167, 11.577, 12.459], [3.224, 13.83, 11.57]], "S": [[7.081, 10.825, 13.328], [6.753, 6.522, 5.059], [9.763, 1.613, 5.633], [10.586, 0.124, 8.645], [8.344, 2.975, 8.44], [6.292, 10.265, 9.7], [12.972, 2.821, 10.007], [12.282, 5.183, 3.736], [9.634, 10.868, 7.728], [7.21, 1.077, 3.13], [7.442, 7.225, 8.137], [9.169, 13.783, 0.952], [7.088, 6.905, 1.547]], "Se": [[10.662, 7.835, 5.675], [3.869, 10.207, 12.375], [1.826, 6.964, 0.9], [4.178, 7.973, 3.032], [4.463, 1.853, 5.706], [4.625, 13.063, 0.765], [1.922, 10.485, 1.308], [3.902, 7.74, 7.313], [1.796, 4.305, 4.225], [8.077, 4.706, 11.543], [5.105, 7.043, 10.967], [6.614, 1.815, 13.585], [7.39, 13.673, 7.625], [13.238, 0.943, 13.791], [4.159, 2.301, 2.358], [2.102, 3.378, 11.441], [2.248, 11.181, 9.004], [9.01, 12.32, 10.974], [6.246, 10.052, 5.999], [9.891, 1.696, 11.725], [13.141, 12.715, 10.666], [1.615, 1.725, 8.195], [11.923, 6.203, 10.909], [13.116, 9.853, 8.02], [11.73, 11.367, 1.284], [7.337, 11.473, 2.686], [9.331, 3.37, 0.985], [13.187, 4.307, 0.404], [1.3, 0.551, 4.226], [13.804, 13.263, 7.186], [2.275, 10.614, 5.175], [10.368, 8.004, 0.892], [0.082, 6.702, 6.479], [5.137, 2.38, 9.207], [4.818, 5.017, 0.023], [5.543, 13.398, 11.252], [11.199, 4.624, 7.416], [8.622, 8.405, 11.272], [0.635, 8.519, 11.313], [11.869, 0.257, 3.16]], "Si": [[7.565, 9.707, 4.148], [2.859, 4.198, 13.517], [11.2, 9.41, 2.442], [10.14, 13.83, 4.673], [0.034, 11.725, 8.841], [2.857, 2.257, 4.174], [7.706, 10.487, 11.27], [8.502, 13.454, 2.958], [0.424, 8.725, 1.09], [0.396, 3.629, 8.731], [8.479, 2.993, 12.988], [6.461, 7.781, 3.331], [9.129, 12.644, 8.72], [13.399, 4.56, 6.867], [9.046, 1.136, 7.599], [0.856, 5.439, 13.617], [9.441, 3.374, 10.264], [13.594, 1.78, 3.493], [13.668, 3.82, 4.676], [6.741, 8.169, 9.932], [9.914, 9.636, 4.401], [5.283, 11.896, 12.938], [0.06, 2.376, 1.226], [11.5, 4.334, 9.678], [12.664, 7.035, 4.778], [6.039, 7.831, 6.616], [8.037, 1.485, 1.219], [2.843, 0.083, 13.922]]}}, "run_times": ["melt and quench on a learned NEP in LAMMPS, and an anneal on PET-MAD-S 1.6, 6 runs (100 atoms): 851 to 1,041 s each on 4 vCPUs (AMD EPYC).", "r²SCAN+rVV10 relaxation in VASP, 6 runs (100 atoms): 464 to 1,828 s each on 16 vCPUs (AMD EPYC, Intel Xeon).", "r²SCAN response to a field in VASP, 4 runs (100 atoms): 986 to 1,405 s each on 16 vCPUs (Intel Xeon).", "r²SCAN+rVV10 force constants in VASP, 4 runs (100 atoms): 394 to 1,050 s each on 16 vCPUs (AMD EPYC, Intel Xeon).", "r²SCAN+rVV10 elastic constants in VASP, 6 runs (100 atoms): 596 to 1,235 s each on 16 vCPUs (AMD EPYC, Intel Xeon).", "HSE06 levels in VASP, 4 runs (100 atoms): 126 to 369 s each on 16 vCPUs (AMD EPYC, Intel Xeon).", "r²SCAN optical spectrum in VASP, 4 runs (100 atoms): 338 to 401 s each on 16 vCPUs (Intel Xeon)."]}